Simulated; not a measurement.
{"formula": "Ca7CuPt2O12", "space_group": "C2", "property": "surface energy and band edges", "of": {"face": "(0 1 0)", "terminations": ["2 O, with 2 Ca at 0.10 Å beneath it as cut", "Ca2O2, with Ca at 0.23 Å beneath it as cut"]}, "method": {"name": "r²SCAN on a slab", "program": "dft"}, "notes": ["Those differ slightly, which adds to the error of any difference between the runs, and can by itself fail a check.", "The cut breaks 27.0 Ca–O (2.27 to 2.72 Å) bonds per nm², for the two new faces together.", "The slab's two sides differ, so its energy and stress are their means, and any pair of numbers is in the order of the terminations.", "The slab is bare and stoichiometric. A learned potential (PET-OMat) chose its cut.", "The values leave out spin–orbit coupling.", "The remaining notes are on the crystal's structure and ground state.", "r²SCAN binds monovalent Cu in oxides too weakly against divalent Cu and the metal, by about 0.1 eV for each Cu atom in our test against measurement. So it makes Cu₂O unstable against CuO and Cu, though the real one is stable.", "r²SCAN can choose the wrong magnetic order, or give one to a crystal that really has none."], "caution": "Some of these results are doubtful; see the notes after them.", "structure": {"cell": {"a": 9.145, "b": 9.311, "c": 6.487, "beta": 91.1}, "sites": [["Ca", "2a", 0, 0, 0], ["Ca", "2a", 0, 0.3582, 0], ["Ca", "2b", 0, 0.2104, 0.5], ["Ca", "4c", 0.1808, 0.6836, 0.1341], ["Ca", "4c", 0.1867, 0.5415, 0.6322], ["Cu", "2b", 0, 0.8036, 0.5], ["Pt", "4c", 0.246, 0.8693, 0.75], ["O", "4c", 0.0641, 0.4741, 0.3034], ["O", "4c", 0.0557, 0.7645, 0.793], ["O", "4c", 0.1359, 0.0518, 0.6868], ["O", "4c", 0.1372, 0.1878, 0.1822], ["O", "4c", 0.2131, 0.8038, 0.456], ["O", "4c", 0.2375, 0.4274, 0.9505]], "relaxed_in": "r²SCAN", "starting_structure": "a measured one from the Crystallography Open Database", "slab": {"atoms": 110, "thickness_A": 23.3, "surface_cell": {"a": 6.49, "b": 9.14, "gamma": 88.9}}}, "values": {"mean_surface_energy_J_per_m2": null, "ionisation_energy_eV": null, "electron_affinity_eV": null}, "ground_state": {"method": "r²SCAN", "program": "dft", "energy_above_hull_meV_per_atom": 15, "magnetic_order": "ferromagnetic", "kind_of_order_is_decided_in_this_method": false}, "notes_on_the_results": {"notes": ["As cut, the slab has an electric field inside, from a polar cut or from charge that passes between its sides, and it wasn't relaxed. Another termination of this face needn't have one. Such a field tilts a slab's levels, and makes its energy depend on its thickness. So its figures are unreliable, and none is given as a value.", "The remaining notes are on the crystal's structure and ground state.", "The magnetic order is undecided, since the lowest states are too close to rank with confidence.", "The gap depends on the order: in r²SCAN and on the same k-points, another state, with opposed spins and no net moment, has a gap that is 0.10 eV wider.", "Without a U, the gap in r²SCAN of a compound with moments on an open d shell can be several times too narrow."], "on_the_method": {"known_error": "None applies, since it gives no value."}}, "run_times": {"this_property": ["The learned potential PET-OMat, first guess at the structure, which DFT may not use (22 atoms): 16 s on 4 vCPUs (AMD EPYC).", "The learned potential PET-OMat, screening and relaxations of candidate slabs, 6 runs (at most 96 atoms): from 72 s (1 face) to 10 min (14 faces) on 16 vCPUs, summing to 19 min.", "r²SCAN single point, with its SCF unconverged (110 atoms, 12 k-points, spin-polarised, cell with vacuum): 55 min on 16 vCPUs (AMD EPYC).", "r²SCAN single point, 2 runs (110 atoms, spin-polarised, cell with vacuum): 77 min (12 k-points) and 81 min (54 k-points) on 32 vCPUs.", "r²SCAN single point (66 atoms, 81 k-points, spin-polarised, cell with vacuum): 86 min on 16 vCPUs (AMD EPYC).", "r²SCAN single point, 29 runs (spin-polarised): from 19 s (22 atoms, 72 k-points) to 18 min (110 atoms, 54 k-points, cell with vacuum) on 16 vCPUs (AMD EPYC), summing to 1.9 h.", "r²SCAN single point, 6 runs (spin-polarised, cell with vacuum): from 7.9 min (66 atoms, 81 k-points) to 22 min (132 atoms, 36 k-points) on 32 vCPUs (AMD EPYC), summing to 97 min.", "r²SCAN relaxation in a fixed cell, 6 runs (spin-polarised, cell with vacuum): from 89 s (44 atoms, 9 k-points, 6 steps) to 17 min (88 atoms, 18 k-points, 5 steps) on 16 vCPUs (AMD EPYC), summing to 41 min.", "r²SCAN relaxation in a fixed cell (132 atoms, 18 k-points, spin-polarised, cell with vacuum, 6 steps): 23 min on 32 vCPUs (AMD EPYC).", "r²SCAN single point with band energies, 2 runs (spin-polarised, cell with vacuum): 6.2 min (66 atoms, 25 k-points, bands at 20 k-points) and 13 min (110 atoms, 20 k-points, bands at 17 k-points) on 16 vCPUs (AMD EPYC).", "r²SCAN single point with band energies (22 atoms, 32 k-points, bands at 1 k-point, spin-polarised): 41 s on 4 vCPUs (AMD EPYC).", "r²SCAN single point with band energies (132 atoms, 36 k-points, bands at 17 k-points, spin-polarised, cell with vacuum): 28 min on 32 vCPUs (AMD EPYC).", "HSE06 single point (22 atoms, 32 k-points, spin-polarised): 68 s on 16 vCPUs (AMD EPYC).", "HSE06 single point (44 atoms, 9 k-points, spin-polarised, cell with vacuum): 75 min on 16 vCPUs (AMD EPYC).", "HSE06 single point (88 atoms, 8 k-points, spin-polarised, cell with vacuum): 4.4 h on 32 vCPUs (Intel Xeon).", "HSE06 single point, unfinished (66 atoms, 6 k-points, spin-polarised, cell with vacuum): 5.0 h on 16 vCPUs (AMD EPYC).", "Together these used 495 vCPU-hours.", "These runs were for 9 cuts of its faces together."]}}